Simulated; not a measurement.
{"material": "amorphous Hf₅₁Ta₂₆Al₁₅Zr₈ oxide", "family": "optical oxide films and glasses", "design": {"base": "Hf", "second": "Al", "second_percent": 15, "third": "Zr", "third_percent": 8, "fourth": "Ta", "fourth_percent": 26}, "nominal_atomic_percent": {"Al": 4.91, "Hf": 16.69, "O": 67.27, "Ta": 8.51, "Zr": 2.62}, "method": "One cell of this glass, which learned potentials quenched from the melt and DFT then relaxed. One cell's values scatter about the glass's. Springs kept the hot anions from pairing. So fast a quench leaves more disorder than a real glass has, and the composition may really crystallise or unmix. VASP then calculated the cells in r²SCAN+rVV10 at one k-point, without spin. A cell counts as relaxed if no force is over 0.15 eV/Å. A learned potential proposes how the ions follow a strain or a field, and directions in which it slides are pinned. That can leave one cell's modulus a fifth too high. The moduli are Voigt's averages, an upper bound. Neighbours are counted within 1.32 times the cation's usual distance to its three nearest anions, and their means are over the cations. The mean bond length averages each kind of bond's median. The formation energy is from the elements' crystals and molecules, whose runs had their own cutoff and k-meshes, with no correction. The electrons' responses are plain r²SCAN's. The spectrum is of independent electrons on a finer mesh, with the empty bands raised by HSE06's shift. Tauc's line is fitted where α is 30,000 to 200,000 per cm, and no gap is given where it ends well below the cells' lowest transitions. The index is at 633 nm, from ε∞ in a finite field, with that spectrum's dispersion.", "check_against_measurements": {"summary": "Against measurements on dense films and bulk glasses of oxides and oxynitrides, this method's mean error, and its root-mean-square error in a change, were: density 1% low and 5% (45 cases); Young's modulus 18% low and 21% (29 cases); index 1% high and 3% (34 cases); dielectric constant κ 3% low and 37% (76 cases); Tauc gap 13% low and 23% (31 cases, and 1 with no value). Over amorphous materials of all sorts, they were 1% high and 2% for 50 bond lengths, and 1% high and 13% for 53 coordination numbers. No formation energy or thermal conductivity was compared.", "properties": {"density": {"bar": "met", "least_change_taken_as_resolved": "12%"}, "Young's modulus": {"bar": "missed, with an error in a change of 21% (23% among films), against a bar of 11% and 64% for predicting no change", "least_change_taken_as_resolved": "26%"}, "refractive index": {"bar": "missed, with an error in a change of 4.1% among films, against a bar of 3.5% and 19% for predicting no change", "least_change_taken_as_resolved": "7%"}, "dielectric constant κ": {"bar": "missed, with an error in a change of 37% (45% among films), against a bar of 15% and 90% for predicting no change", "least_change_taken_as_resolved": "57%"}, "Tauc gap": {"bar": "missed, with an error in a change of 23%, against a bar of 9% and 39% for predicting no change", "least_change_taken_as_resolved": "26%"}, "mean bond length": {"bar": "missed, with an error in a change of 2.7% among films, against a bar of 2% and 22% for predicting no change", "least_change_taken_as_resolved": "4%"}, "mean coordination number": {"bar": "missed, with an error in a change of 13% (15% among films), against a bar of 10% and 69% for predicting no change", "least_change_taken_as_resolved": "17%"}}}, "atoms_in_the_cell": {"Al": 5, "Hf": 17, "O": 70, "Ta": 9, "Zr": 3}, "density_g_per_cm3": 8.319, "youngs_modulus_gpa": 153.222, "mean_coordination": 6.441, "mean_bond_length_angstrom": 2.073, "formation_energy_ev_per_atom": -3.458, "static_dielectric_constant": 19.902, "refractive_index": 2.104, "tauc_gap_ev": 4.732, "bulk_modulus_gpa": 124.092, "shear_modulus_gpa": 59.195, "electronic_dielectric_constant": 4.283, "hse06_gap_between_levels_at_gamma_ev": 4.516, "failures": [], "structure_from_the_learned_potential": {"cubic_cell_side_angstrom": 10.779, "positions_angstrom": {"Al": [[7.8, 3.708, 10.399], [0.919, 3.253, 6.133], [1.691, 8.014, 10.123], [9.563, 1.808, 0.649], [7.211, 2.409, 6.618]], "Hf": [[10.471, 8.872, 4.969], [7.954, 10.327, 2.887], [4.091, 9.748, 0.124], [4.351, 7.686, 7.847], [1.451, 6.165, 7.164], [10.386, 3.902, 2.449], [7.781, 0.162, 9.708], [1.267, 9.669, 2.19], [9.948, 8.907, 8.774], [4.667, 2.071, 9.953], [4.391, 4.302, 7.433], [9.772, 5.49, 5.153], [2.434, 4.549, 10.24], [1.953, 1.925, 1.394], [10.209, 6.007, 10.191], [10.008, 2.963, 8.543], [1.282, 0.654, 9.185]], "O": [[6.214, 9.25, 4.29], [9.944, 0.13, 9.081], [1.685, 9.297, 4.309], [2.539, 8.577, 1.025], [7.915, 9.928, 7.929], [6.417, 0.786, 6.419], [3.495, 8.194, 9.59], [10.005, 9.579, 2.628], [6.182, 7.405, 8.992], [5.343, 6.052, 7.16], [8.412, 0.522, 1.095], [5.236, 9.28, 7.001], [6.838, 5.343, 10.23], [0.812, 7.699, 2.711], [2.616, 2.457, 10.269], [4.14, 0.55, 4.844], [3.691, 5.178, 1.103], [8.718, 7.069, 9.028], [5.835, 6.906, 1.178], [2.539, 0.019, 6.871], [8.436, 2.125, 9.821], [6.012, 0.892, 9.052], [4.487, 4.151, 9.739], [0.57, 4.479, 9.47], [0.148, 2.022, 10.286], [8.984, 3.523, 1.005], [0.895, 2.174, 7.619], [8.434, 9.114, 10.342], [10.67, 8.073, 0.251], [4.192, 1.012, 0.963], [8.547, 6.626, 0.755], [7.952, 5.274, 5.958], [8.847, 4.589, 9.163], [2.787, 7.512, 6.709], [3.569, 0.197, 9.312], [7.586, 8.531, 2.107], [6.017, 9.407, 10.652], [2.459, 4.343, 6.257], [0.539, 7.079, 8.753], [4.102, 2.343, 7.832], [1.713, 6.355, 0.101], [1.442, 3.89, 1.429], [7.454, 7.713, 6.57], [10.67, 4.595, 6.882], [8.647, 4.732, 3.49], [0.158, 0.238, 5.244], [1.507, 0.117, 0.521], [2.98, 5.525, 8.462], [3.916, 7.341, 3.076], [2.316, 0.487, 2.947], [4.844, 4.18, 5.219], [3.697, 2.59, 2.899], [6.43, 3.767, 7.619], [8.549, 9.912, 4.843], [2.011, 2.29, 5.003], [10.725, 1.889, 2.108], [6.31, 6.51, 4.105], [0.402, 6.862, 5.552], [8.853, 2.375, 7.103], [4.661, 9.696, 2.241], [0.079, 3.892, 4.477], [1.175, 9.432, 9.136], [7.085, 2.923, 4.93], [6.039, 4.396, 2.517], [2.438, 5.156, 3.625], [10.172, 8.871, 6.845], [10.535, 5.784, 1.697], [6.213, 3.043, 0.297], [6.44, 0.925, 3.013], [9.332, 7.272, 3.915]], "Ta": [[5.508, 4.876, 0.762], [6.901, 4.6, 4.227], [9.666, 7.574, 2.035], [4.629, 0.681, 3.0], [3.236, 3.729, 4.387], [5.696, 7.886, 3.055], [7.171, 9.471, 6.237], [1.967, 0.269, 5.099], [7.152, 7.713, 10.567]], "Zr": [[4.562, 0.456, 7.24], [7.313, 5.882, 7.867], [2.35, 6.532, 2.115]]}}, "structure_relaxed_by_dft": {"cubic_cell_side_angstrom": 10.731, "positions_angstrom": {"Al": [[7.765, 3.701, 10.336], [0.892, 3.238, 6.094], [1.68, 7.975, 10.084], [9.525, 1.805, 0.639], [7.195, 2.378, 6.584]], "Hf": [[10.444, 8.818, 4.928], [7.911, 10.306, 2.889], [4.056, 9.694, 0.136], [4.312, 7.62, 7.813], [1.436, 6.139, 7.129], [10.341, 3.878, 2.443], [7.745, 0.152, 9.676], [1.251, 9.639, 2.175], [9.9, 8.874, 8.729], [4.671, 2.059, 9.903], [4.382, 4.274, 7.393], [9.712, 5.464, 5.13], [2.433, 4.528, 10.179], [1.935, 1.916, 1.352], [10.177, 5.973, 10.175], [9.975, 2.935, 8.509], [1.309, 0.637, 9.109]], "O": [[6.167, 9.217, 4.295], [9.925, 0.158, 9.026], [1.713, 9.259, 4.294], [2.513, 8.51, 1.036], [7.906, 9.853, 7.92], [6.414, 0.751, 6.387], [3.476, 8.146, 9.562], [9.945, 9.562, 2.634], [6.148, 7.394, 8.936], [5.331, 6.016, 7.111], [8.374, 0.528, 1.096], [5.215, 9.219, 6.977], [6.814, 5.341, 10.164], [0.773, 7.696, 2.756], [2.627, 2.452, 10.203], [4.112, 0.57, 4.852], [3.657, 5.185, 1.081], [8.674, 7.054, 9.019], [5.801, 6.886, 1.166], [2.494, 0.022, 6.887], [8.413, 2.112, 9.779], [6.002, 0.89, 8.98], [4.482, 4.146, 9.689], [0.576, 4.452, 9.407], [0.193, 2.007, 10.27], [8.966, 3.539, 0.973], [0.909, 2.17, 7.577], [8.428, 9.084, 10.339], [10.629, 8.046, 0.273], [4.182, 1.014, 0.957], [8.511, 6.575, 0.771], [7.901, 5.225, 5.926], [8.811, 4.572, 9.101], [2.762, 7.496, 6.652], [3.573, 0.192, 9.269], [7.542, 8.503, 2.107], [5.996, 9.385, 10.596], [2.442, 4.33, 6.234], [0.518, 7.046, 8.712], [4.078, 2.326, 7.792], [1.661, 6.312, 0.083], [1.436, 3.881, 1.409], [7.449, 7.658, 6.549], [10.614, 4.586, 6.855], [8.608, 4.707, 3.461], [0.14, 0.245, 5.208], [1.554, 0.088, 0.495], [2.992, 5.54, 8.418], [3.865, 7.291, 3.065], [2.303, 0.5, 2.927], [4.84, 4.156, 5.202], [3.69, 2.596, 2.879], [6.407, 3.716, 7.598], [8.515, 9.861, 4.83], [1.998, 2.284, 4.977], [10.673, 1.866, 2.106], [6.27, 6.474, 4.093], [0.396, 6.826, 5.514], [8.845, 2.36, 7.041], [4.637, 9.648, 2.229], [0.062, 3.854, 4.465], [1.179, 9.376, 9.087], [7.062, 2.878, 4.895], [5.999, 4.378, 2.495], [2.383, 5.131, 3.617], [10.148, 8.828, 6.805], [10.521, 5.775, 1.729], [6.202, 3.031, 0.279], [6.402, 0.947, 3.009], [9.257, 7.242, 3.913]], "Ta": [[5.474, 4.875, 0.747], [6.859, 4.567, 4.214], [9.591, 7.567, 2.04], [4.591, 0.694, 2.989], [3.215, 3.717, 4.374], [5.638, 7.855, 3.049], [7.147, 9.423, 6.209], [1.956, 0.27, 5.092], [7.131, 7.682, 10.508]], "Zr": [[4.541, 0.434, 7.206], [7.284, 5.863, 7.834], [2.271, 6.488, 2.11]]}}, "run_times": ["melt and quench on the learned potential PET-MAD-S 1.6 (with VASP's single points, to correct its pressure), 6 runs (97 to 104 atoms): 4,900 to 7,391 s each on 4 vCPUs (AMD EPYC).", "r²SCAN+rVV10 relaxation in VASP, 6 runs (97 to 104 atoms): 481 to 2,062 s each on 16 vCPUs (AMD EPYC, Intel Xeon).", "r²SCAN response to a field in VASP, 4 runs (97 to 104 atoms): 928 to 2,344 s each on 16 vCPUs (AMD EPYC, Intel Xeon).", "r²SCAN+rVV10 force constants in VASP, 4 runs (97 to 104 atoms): 435 to 1,098 s each on 16 vCPUs (AMD EPYC, Intel Xeon).", "r²SCAN+rVV10 elastic constants in VASP, 6 runs (97 to 104 atoms): 991 to 1,430 s each on 16 vCPUs (AMD EPYC, Intel Xeon).", "HSE06 levels in VASP, 4 runs (97 to 104 atoms): 206 to 369 s each on 16 vCPUs (AMD EPYC, Intel Xeon).", "r²SCAN optical spectrum in VASP, 4 runs (97 to 104 atoms): 589 to 806 s each on 16 vCPUs (AMD EPYC, Intel Xeon)."]}